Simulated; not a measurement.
{"formula": "InAl3P4", "space_group": "P-43m", "property": "large polarons", "method": {"name": "r²SCAN, by Fröhlich's model and Feynman's solution of it, from the band masses, the Born charges and the vibrations at Γ", "program": "dft", "known_error": "In our tests on six simple semiconductors and halides, the electrons' coupling lay within 20% of the value that follows from measurements in five (listed by Devreese, arXiv:cond-mat/0004497) and was half of it in CuCl (whose measured phonon we took from memory), and holes, edges of d or f bands and compounds of Pb, Bi or Po weren't tested."}, "notes": ["Spin–orbit coupling is left out. Where an edge is made of the levels of In, other than s levels, it can change that carrier's mass severalfold, and the other values change with the mass.", "Masses are in electron masses, at the polar phonons' energy from each band edge, and α is the Fröhlich coupling. The model leaves out short-range forces, which can trap a carrier whatever its α.", "The remaining notes are on the crystal's structure and ground state.", "The gap in r²SCAN is typically 20 to 30% too narrow, by our tests."], "structure": {"cell": {"a": 5.58}, "sites": [["In", "1a", 0, 0, 0], ["Al", "3c", 0, 0.5, 0.5], ["P", "4e", 0.261, 0.261, 0.261]], "relaxed_in": "r²SCAN", "starting_structure": "an ordered model of a disordered alloy, made by putting other elements into a structure from the Materials Project or the Crystallography Open Database and relaxing it with the learned potential PET-OMat"}, "values": {"electron_frohlich_coupling": 0.334, "electron_polaron_binding_meV": 18, "electron_polaron_mass_m_e": 0.5, "hole_frohlich_coupling": 0.433, "hole_polaron_binding_meV": 23, "hole_polaron_mass_m_e": 0.7, "mean_longitudinal_polar_phonon_meV": 54}, "ground_state": {"method": "r²SCAN", "program": "dft", "energy_above_hull_meV_per_atom": 12, "magnetic_order": "none"}, "notes_on_the_results": {"notes": ["ε∞ is 7.85 and ε₀ is 10.2, and 1/ε∞ − 1/ε₀, as a mean over directions, is 0.0294. The longitudinal polar modes that screen most lie between 39 and 59 meV.", "Electrons, at Γ: the conductivity mass is 0.47, and α uses ⟨√m⟩² = 0.50, over 3 bands. Summed over the polar modes, α is 0.33, and with a mean phonon of 54 meV the length √(ħ/2mω) is 11.9 Å. The polaron is bound by 18.1 meV, and its mass is 0.50. By direction and band, the masses run from about 0.29 to 1.6 or more, so one mass stands for them only roughly.", "Holes, at Γ: the conductivity mass is 0.65, and α uses ⟨√m⟩² = 0.84, over 3 bands. Summed over the polar modes, α is 0.43, and with a mean phonon of 54 meV the length √(ħ/2mω) is 9.2 Å. The polaron is bound by 23.5 meV, and its mass is 0.70. By direction and band, the masses run from about 0.14 to 5.8 or more, so one mass stands for them only roughly.", "Each band within 0.12 eV of an edge is calculated out to 0.4 Å⁻¹ from it, and interpolated smoothly between the calculated directions. The conductivity mass is from the carriers' mean squared speed in those bands, by Boltzmann's weights. Their kT is set to two fifths of the phonons' energy, so that a parabolic band's current would be carried at that energy.", "For the coupling and the range of masses, a band is taken as a parabola in each direction, which understates α and the polaron's mass where it flattens further out. Where it doesn't reach the phonons' energy, the parabola is fitted where it comes nearest to that, and is rough. In the coupling, a split-off band counts by its Boltzmann factor at 300 K, or is left out if it's over 0.04 eV away and flat in some direction. A polaron's mass is the conductivity mass times the factor that Feynman's whole solution gives for the ellipsoid that best fits its band."]}, "run_times": {"this_property": ["r²SCAN DFPT Γ-point phonons, permittivity and Born charges with their ground state (8 atoms, 5×5×5 k-mesh, 5×5×5 k-mesh for the density and further k-points of its own for the field's response): 13 s on 16 vCPUs (AMD EPYC).", "r²SCAN single point with band energies, 2 runs (8 atoms, 54 k-points): 8 s (bands at 49 k-points) and 31 s (bands at 169 k-points) on 4 vCPUs.", "Together these used 6.1 vCPU-minutes."]}}